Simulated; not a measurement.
{"formula": "Sc2CuAl3", "space_group": "R-3m", "property": "Raman spectrum", "method": {"name": "harmonic modes at Γ, from force constants by perturbation theory in r²SCAN", "program": "The DFT code, with our own scripts for the modes and their symmetries", "known_error": "In our tests on 8 metals, half of 23 measured Raman lines were met within 2.1%, but three were 13 to 15% off."}, "notes": ["The lines' areas aren't calculated.", "The k-points can move a metal's low modes far: in our tests a denser mesh raised one by half in one metal, and made a large imaginary one real in another."], "caution": "Some of these results are doubtful; see the notes after them.", "values": {"lines_allowed_by_symmetry": 2, "strongest_line_cm-1": null, "strongest_line_percent_of_area": null, "strongest_line_efficiency_1e-9_per_cm_per_sr": null, "total_efficiency_1e-9_per_cm_per_sr": null, "lines": [{"frequency_cm-1": 200, "symmetry": "Eg", "kinetic_energy_and_motion": "Sc 100%"}, {"frequency_cm-1": 222, "symmetry": "A1g", "kinetic_energy_and_motion": "Sc 100%"}], "optical_modes_by_where_symmetry_allows_them": {"Raman": "A1g + Eg", "infrared": "3A2u + 4Eu", "neither Raman nor infrared": "A1u"}}, "structure": {"cell": {"a": 5.329, "c": 12.47}, "sites": [["Sc", "6c", 0, 0, 0.3754], ["Cu", "3a", 0, 0, 0], ["Al", "9d", 0.5, 0, 0.5]], "relaxed_in": "r²SCAN", "starting_structure": "a calculated one, made by putting other elements into a structure from the Materials Project or the Crystallography Open Database and relaxing it with the learned potential PET-OMat"}, "ground_state": {"method": "r²SCAN", "program": "dft", "energy_above_hull_meV_per_atom": 0, "magnetic_order": "none", "kind_of_order_is_decided_in_this_method": false}, "notes_on_the_results": {"notes": ["In r²SCAN the crystal has no gap, so any laser would be in resonance.", "A separate calculation of its harmonic spectrum, by frozen waves, found no imaginary mode at its own wavevectors.", "The remaining notes are on the crystal's structure and ground state.", "The magnetic order is undecided, since the lowest states are too close to rank with confidence."]}, "run_times": {"this_property": ["r²SCAN DFPT Γ-point phonons with their ground state (6 atoms, 1,024 k-points): 4.6 min on 16 vCPUs (Intel Xeon)."]}}